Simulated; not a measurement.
{"formula": "V2O3F2", "space_group": "P-1", "property": "band gap", "method": {"name": "HSE06, without phonons or spin–orbit coupling", "program": "dft", "known_error": "In our tests on seven magnetic oxides of Ti or V, HSE06's gap was 0.9 to 2.2 eV wider than the measured one."}, "notes": ["The least direct gap is taken within one spin.", "HSE06's band edges were sought on its k-mesh, at points where the ground state's bands lie at or near their edges, and where its own levels pointed to a narrower gap. So a place that symmetry doesn't fix is usually taken from those bands, and is only rough.", "HSE06 can hold up moments and open a false gap in a compound that is really a metal, as many with one d electron or a mixed valence are.", "Coordinates of k are in the reciprocal axes of the conventional cell.", "The remaining notes are on the crystal's structure and ground state.", "r²SCAN+U can choose the wrong magnetic order, or give one to a crystal that really has none.", "A U can give moments to a compound with one d electron that really has none, as it does the metal SrVO₃, and VO₂, whose ions really pair."], "values": {"band_gap_eV": 2.19, "gap_type": "indirect", "valence_top_at": "near k = (0.37, 0.25, 0.08)", "conduction_bottom_at": "near k = (0.15, 0.29, −0.21)", "least_direct_gap_eV": 2.31, "least_direct_gap_at": "near k = (0.17, 0.28, −0.2)", "sizes_of_the_largest_moments_within_atomic_spheres_μB": {"V": 0.8, "O": 0.11}}, "structure": {"cell": {"a": 4.717, "b": 5.377, "c": 6.569, "alpha": 103.1, "beta": 111.49, "gamma": 90.98}, "sites": [["V", "2i", 0.0954, 0.2179, 0.1808], ["V", "2i", 0.3432, 0.3136, 0.7814], ["O", "2i", 0.0304, 0.4656, 0.7068], ["O", "2i", 0.2106, 0.8669, 0.0773], ["O", "2i", 0.3732, 0.3784, 0.0944], ["F", "2i", 0.1722, 0.9639, 0.7035], ["F", "2i", 0.3885, 0.2403, 0.4878]], "relaxed_in": "r²SCAN+U (U = 1 eV on V)", "starting_structure": "a calculated one from the Materials Project"}, "ground_state": {"method": "r²SCAN+U", "program": "dft", "energy_above_hull_meV_per_atom": 45, "band_gap_eV": 0.69, "magnetic_order": "ferromagnetic"}, "notes_on_the_results": {"notes": ["Both edges belong to the majority spin."]}, "run_times": {"this_property": ["HSE06 single point with band energies (14 atoms, 48 k-points, bands at 8 k-points, spin-polarised): 52 s on 16 vCPUs (AMD EPYC)."]}}